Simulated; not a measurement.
{"formula": "Ta5Ru6In", "space_group": "P2/m", "property": "Mössbauer parameters", "of": {"nucleus": "99Ru"}, "method": {"name": "r²SCAN", "program": "dft", "known_error": "In our tests its isomer shifts missed 11 measured ones by 0.06 mm/s on average, of a range of 1.9."}, "notes": ["The parameters are for atoms at rest. Velocities are for the γ ray of 89.4 keV. The coupling is eQVzz, for the excited level's tabulated quadrupole moment Q of +231 mb (Stone, IAEA, INDC(NDS)-0833, 2021). A site's number counts its element's sites in the structure's order.", "The isomer shift is against Ru metal, from the density at the nucleus by a straight line that is fitted to the measured shifts of 11 sites. Four of those are complex ions, which we calculated in salts of our own choice. We haven't compared this nucleus's calculated couplings with measured ones.", "Spin–orbit coupling is left out, which can move the gradients at and beside Ta and In. In our tests it moved some heavy elements' by next to nothing, and Bi's in Bi₂Se₃ by over half."], "values": {"sites": {"Ru1": {"isomer_shift_mm_per_s": -0.13, "quadrupole_coupling_mm_per_s": 0.26, "Vzz_1e21_V_per_m2": 3.4, "asymmetry": 0.11, "Vzz_axis": "at 37° to its shortest bond (to Ta)"}, "Ru2": {"isomer_shift_mm_per_s": -0.1, "quadrupole_coupling_mm_per_s": 0.14, "Vzz_1e21_V_per_m2": 1.79, "asymmetry": 0.25, "Vzz_axis": "at 12° to its shortest bond (to Ta)"}}, "mean_isomer_shift_mm_per_s": -0.11}, "structure": {"cell": {"a": 4.547, "b": 6.146, "c": 6.986, "beta": 103.6}, "sites": [["Ta", "1a", 0, 0, 0], ["Ta", "2m", 0.3198, 0, 0.6711], ["Ta", "2n", 0.3221, 0.5, 0.673], ["Ru", "2j", 0.5, 0.245, 0], ["Ru", "4o", 0.1896, 0.2503, 0.3468], ["In", "1b", 0, 0.5, 0]], "relaxed_in": "r²SCAN", "starting_structure": "a calculated one from the Alexandria database"}, "ground_state": {"method": "r²SCAN", "program": "dft", "energy_above_hull_meV_per_atom": 60, "magnetic_order": "none"}, "notes_on_the_results": {"notes": ["By Löwdin's projections, Ru1's d orbitals hold 7.42 electrons, and dxy + dx²−y² − (dxz + dyz)/2 − dz² is −0.02, with z along the axis of Vzz; Ru2's d orbitals hold 7.35 electrons, and dxy + dx²−y² − (dxz + dyz)/2 − dz² is −0.02, with z along the axis of Vzz. These counts move charge from anions to cations, so they compare only between sites with like neighbours, and to about 0.03 electron. A positive imbalance makes Vzz more positive, but uneven p orbitals, which aren't counted, often outweigh it."]}, "run_times": {"this_property": ["r²SCAN single point with electric field gradients, 2 runs (12 atoms): 14 s (432 k-points) and 21 s (980 k-points) on 16 vCPUs (AMD EPYC).", "r²SCAN single point (12 atoms, 432 k-points): 15 s on 16 vCPUs (AMD EPYC).", "Together these used 13 vCPU-minutes."]}}